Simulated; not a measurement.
{"formula": "CrFeIr2", "space_group": "Pmmm", "property": "Bader charges", "method": {"name": "r²SCAN, with Bader's analysis of the density", "program": "our DFT code", "known_error": "In our tests on over 100 crystals, our DFT code's and VASP's mean charges of an element differed by 0.01 e in the median, and by about 0.3 e at most, in perchlorates, where our DFT code's match a calculation with all the electrons."}, "notes": ["A Bader charge is not an oxidation state: in a salt it's usually smaller, and in an alloy it also counts how the atoms share the space.", "Our own script averages the atoms' charges, and gives any maximum of the density on a bond between two like atoms of a non-metal or metalloid to those atoms.", "Electrons between the atoms, as in an electride, count as an atom's unless the density has a maximum there.", "The values leave out spin–orbit coupling.", "The remaining notes are on the crystal's structure and ground state.", "r²SCAN can give a metal moments that are too large, or that the real one lacks, and can choose the wrong order."], "values": {"mean_charges_e": {"Cr": 1.01, "Fe": 0.68, "Ir": -0.84}, "mean_basin_volumes_Å3": {"Cr": 9.3, "Fe": 9.7, "Ir": 17.2}}, "structure": {"cell": {"a": 2.724, "b": 3.603, "c": 5.445}, "sites": [["Cr", "1a", 0, 0, 0], ["Fe", "1c", 0, 0, 0.5], ["Ir", "2t", 0.5, 0.5, 0.2536]], "relaxed_in": "r²SCAN", "starting_structure": "a calculated one from the Alexandria database"}, "ground_state": {"method": "r²SCAN", "program": "our DFT code", "energy_above_hull_meV_per_atom": 0, "magnetic_order": "antiferromagnetic"}, "run_times": {"this_property": ["Our DFT code, r²SCAN single point with Bader charges (8 atoms, 840 k-points, spin-polarised): 30 s on 16 vCPUs (AMD EPYC)."]}}